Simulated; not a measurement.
{"formula": "BaLaCuSe3", "space_group": "Cmcm", "property": "phonon spectrum", "method": {"name": "harmonic phonons by finite displacements in r²SCAN+rVV10", "program": "Our DFT code for the forces and phonopy 4.13 for the interpolation, with our own scripts for the force constants and sums", "known_error": "In our tests of r²SCAN, 11 of 136 crystals with a measured structure had an imaginary mode, and in 7 crystals whose lowest mode was at 20i to 73i cm⁻¹, VASP's lay within 9 cm⁻¹ of it."}, "notes": ["The force constants are from frozen waves at 6 distinct wavevectors, on a superlattice that is at least 8 Å across.", "The LO–TO splitting is from Born charges and ε∞ found by perturbation theory in our DFT code with r²SCAN.", "The optical frequencies at Γ are without the shift of the longitudinal modes.", "The zone's boundary is listed only where a wave doubles the cell.", "The dispersion's lines are in the reciprocal axes of the conventional cell, and run from Γ up to the wave that doubles the primitive cell. A point with * is interpolated, which is least sure for the lowest branches, and can make a real mode imaginary. At ζ = 0 the longitudinal modes have their shift for that direction. On a superlattice under 10 Å across, a low mode with * can be off by half or more, as one was in our test of HfVGe.", "A negative frequency is an imaginary one.", "Wavevectors q are in the reciprocal axes of the conventional cell. After ≡ comes the shortest equivalent one.", "The remaining notes are on the crystal's structure and ground state.", "r²SCAN+rVV10 puts Cu's and Ag's filled d levels too high, so such a compound's gap is typically 0.6 to 1.1 eV too narrow, and can close."], "caution": "Some of these results are doubtful; see the notes after them.", "structure": {"cell": {"a": 4.277, "b": 13.887, "c": 11.127}, "sites": [["Ba", "4c", 0, 0.2545, 0.25], ["La", "4a", 0, 0, 0], ["Cu", "4c", 0, 0.5333, 0.25], ["Se", "4c", 0, 0.9312, 0.25], ["Se", "8f", 0, 0.3606, 0.5731]], "relaxed_in": "r²SCAN+rVV10", "starting_structure": "a calculated one from the Open Quantum Materials Database"}, "values": {"has_imaginary_modes": true, "most_imaginary_frequency_cm-1": -19, "most_imaginary_at": "q = (1, 0, 0) ≡ (0, 1, 0)", "highest_frequency_cm-1": 222, "optical_frequencies_at_gamma_cm-1": [45, 55, 55, 58, 62, 68, 78, 83, 85, 86, 88, 94, 94, 106, 122, 125, 127, 131, 136, 136, 141, 146, 146, 148, 154, 157, 170, 172, 172, 174, 186, 187, 191], "highest_longitudinal_frequency_at_gamma_cm-1": 222, "frequencies_at_zone_boundary_cm-1": {"q = (1, 0, 0) ≡ (0, 1, 0)": [-19, 36, 47, 57, 57, 59, 61, 63, 63, 65, 70, 76, 78, 91, 94, 95, 103, 120, 127, 130, 136, 137, 140, 143, 144, 148, 153, 157, 159, 165, 172, 176, 183, 189, 189, 196], "q = (0, 0, 1/2)": [20, 20, 32, 32, 50, 50, 67, 67, 80, 80, 82, 82, 88, 88, 102, 102, 105, 105, 126, 126, 133, 133, 140, 140, 148, 148, 152, 152, 165, 165, 173, 173, 174, 174, 213, 213], "q = (1, 0, 1/2) ≡ (0, 1, 1/2)": [30, 30, 52, 52, 56, 56, 62, 62, 68, 68, 75, 75, 79, 79, 95, 95, 119, 119, 123, 123, 134, 134, 142, 142, 148, 148, 154, 154, 162, 162, 163, 163, 190, 190, 201, 201], "q = (1/2, 1/2, 0)": [53, 55, 61, 62, 69, 74, 75, 77, 78, 78, 79, 85, 86, 89, 104, 107, 109, 132, 132, 135, 143, 145, 147, 148, 148, 149, 150, 158, 160, 161, 166, 169, 175, 178, 185, 186], "q = (1/2, 1/2, 1/2)": [54, 54, 66, 66, 71, 71, 76, 76, 78, 78, 85, 85, 88, 88, 102, 102, 119, 119, 136, 136, 140, 140, 146, 146, 148, 148, 156, 156, 159, 159, 164, 164, 177, 177, 191, 191]}, "dispersion_cm-1": {"(ζ, 0, 0)": {"ζ = 0": [0, 0, 0, 45, 55, 55, 58, 62, 69, 77, 83, 85, 86, 88, 93, 94, 106, 122, 125, 130, 131, 136, 136, 146, 146, 148, 154, 157, 170, 172, 172, 174, 186, 187, 191, 196], "ζ = 1/2*": [53, 55, 61, 65, 69, 71, 75, 77, 78, 78, 79, 85, 85, 94, 97, 104, 120, 126, 132, 138, 143, 144, 147, 147, 148, 148, 150, 159, 159, 163, 164, 169, 176, 178, 185, 186], "ζ = 1": [-19, 36, 47, 57, 57, 59, 61, 63, 63, 65, 70, 76, 78, 91, 94, 95, 103, 120, 127, 130, 136, 137, 140, 143, 144, 148, 153, 157, 159, 165, 172, 176, 183, 189, 189, 196]}, "(0, ζ, 0)": {"ζ = 0": [0, 0, 0, 45, 55, 55, 58, 62, 68, 77, 85, 86, 88, 88, 93, 94, 117, 124, 125, 127, 131, 136, 136, 141, 146, 146, 148, 157, 158, 170, 172, 174, 184, 187, 191, 201], "ζ = 1/2*": [4, 29, 36, 38, 57, 58, 58, 59, 67, 75, 79, 79, 82, 90, 93, 99, 110, 123, 127, 130, 130, 137, 138, 142, 145, 148, 149, 156, 158, 167, 172, 180, 181, 188, 190, 198], "ζ = 1": [-19, 36, 47, 57, 57, 59, 61, 63, 63, 65, 70, 76, 78, 91, 94, 95, 103, 120, 127, 130, 136, 137, 140, 143, 144, 148, 153, 157, 159, 165, 172, 176, 183, 189, 189, 196]}, "(0, 0, ζ)": {"ζ = 0": [0, 0, 0, 47, 55, 55, 58, 62, 68, 77, 83, 86, 88, 93, 94, 95, 106, 122, 125, 127, 131, 136, 136, 141, 146, 146, 154, 157, 162, 170, 172, 172, 174, 186, 191, 222], "ζ = 1/4*": [8, 17, 26, 41, 46, 55, 64, 68, 69, 79, 84, 85, 86, 91, 96, 98, 105, 117, 125, 126, 132, 135, 138, 140, 147, 147, 153, 154, 163, 169, 170, 173, 174, 177, 202, 219], "ζ = 1/2": [20, 20, 32, 32, 50, 50, 67, 67, 80, 80, 82, 82, 88, 88, 102, 102, 105, 105, 126, 126, 133, 133, 140, 140, 148, 148, 152, 152, 165, 165, 173, 173, 174, 174, 213, 213]}}, "density_of_states": {"bin_width_cm-1": 20, "percent_of_modes": [0, 2, 8, 17, 14, 6, 12, 19, 13, 6, 1], "percent_imaginary": 0.1}, "mean_frequency_cm-1": null, "zero_point_energy_meV_per_atom": null, "vibrational_entropy_J_per_K_mol_atoms": null, "isochoric_heat_capacity_J_per_K_mol_atoms": null}, "ground_state": {"method": "r²SCAN+rVV10", "program": "our DFT code", "energy_above_hull_meV_per_atom": 0, "magnetic_order": "none"}, "notes_on_the_results": {"notes": ["There are imaginary modes at 1 of the 6 wavevectors that were calculated. The lowest calculated mode is 19i cm⁻¹ at the zone-boundary point q = (1, 0, 0) ≡ (0, 1, 0). It has 43% of its kinetic energy on Ba, 32% on Se and 21% on La, and moves the atoms mostly along c. Ba moves furthest. So the crystal would probably distort at 0 K, unless zero-point motion prevents it. Heat can make such a structure stable, which harmonic phonons can't show.", "The sums over the modes don't count as values, since they need every mode to be real. With every imaginary mode taken as a real one of the same size, the sums over the zone give a mean frequency of 117 cm⁻¹, a zero-point energy of 21.8 meV per atom, and at 298 K an entropy of 41.9 and a heat capacity of 24.2 J/(K·mol of atoms)."]}, "run_times": {"this_property": ["Our DFT code, r²SCAN+rVV10 single point (12 atoms, 96 k-points): 20 s on 4 vCPUs (AMD EPYC).", "Our DFT code, r²SCAN+rVV10 single point, 55 runs: from 14 s (12 atoms, 96 k-points) to 59 s (24 atoms, 48 k-points) on 16 vCPUs, summing to 31 min.", "Our DFT code, r²SCAN DFPT permittivity and Born charges with their ground state (12 atoms, 81 k-points, further k-points of its own for the field's response): 43 s on 16 vCPUs (AMD EPYC).", "phonopy, phonon spectrum and thermal properties from given force constants (12 atoms): 5 s on 4 vCPUs (Intel Xeon).", "phonopy, phonon density of states from given force constants (12 atoms): 3 s on 4 vCPUs (Intel Xeon).", "phonopy, phonon dispersion from given force constants (12 atoms): 2 s on 4 vCPUs (Intel Xeon).", "Together these used 8.5 vCPU-hours."]}}